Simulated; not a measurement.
{"series": "Core levels of the products of the adsorption of the dimethylaminosilanes on bare W(110)", "what_changes": "the number of amino groups", "about": "These values are gathered from the members' own records, and the series may have further members that aren't given here. A pair of members is compared in the methods that have both. The methods disagree on it if two put it in opposite orders, each by more than any stated margin, and it's otherwise too close to tell if one is within that margin. Signs are counted likewise. A percentage is null where the mean size is within the margin. Agreement between methods doesn't show that they're right.", "quantities": [{"quantity": "Si 2p3/2 binding energy from the Fermi level, in eV", "methods_and_checks": ["Plane-wave PAW DFT in VASP 6.6.1, as the difference of total energies with and without a core hole, corrected on a surface for the hole's periodic images. Each functional takes the same structure, which r²SCAN+rVV10 in our DFT code relaxed, mostly from a learned potential's proposal. Each element's binding energies are tied to one measured line, so the functionals' agreement on their size shows little, and it's their changes between members that test them. The runs have a frozen core, and on our test molecules r²SCAN's 2p shifts of Al, Si, P and S were on average 6 to 7% larger than all-electron PySCF's, by up to 0.6 eV, and some metals' were off by as large a share or more. A small shift whose initial- and final-state parts nearly cancel can be off by a larger one. A member with unlike atoms of an element gives the sort that its note names. Unless the quantity names an element, that atom can be of another element from one member to the next, as the one that binds comes first. Outside metals each face has its own zero, its vacuum level, so a change of binding energy between faces includes that of their potentials, and spectra wouldn't show it as it stands. Members can differ in their site and coverage, and their own records have the known errors."], "members": [{"member": "SiH4", "note": "2p3/2 of Si in SiH3, bonded to 3 H, and to 3 W of the surface; its sort is unchecked against measurements", "r²SCAN": 99.73, "RPBE": 99.78, "PBEsol": 99.83}, {"member": "SiH(NMe2)3", "note": "2p3/2 of Si in C6H18N3Si, bonded to 3 N and H, and to 2 W of the surface; its sort is unchecked against measurements", "r²SCAN": 101.19, "RPBE": 101.16, "PBEsol": 101.14}], "agreement": {"margin": 0.1, "all methods": {"on_each_member's_sign": {"agree": 2, "disagree": 0}, "on_each_pair's_order": {"agree": 1, "disagree": 0}}, "RPBE against r²SCAN": {"on_each_member's_sign": {"agree": 2, "disagree": 0}, "on_each_pair's_order": {"agree": 1, "disagree": 0}, "mean_difference": 0.01, "mean_absolute_difference_as_percent_of_the_mean_size": 0.0, "mean_absolute_difference_in_changes_between_members_as_percent_of_their_mean_size": 5.5}, "PBEsol against r²SCAN": {"on_each_member's_sign": {"agree": 2, "disagree": 0}, "on_each_pair's_order": {"agree": 1, "disagree": 0}, "mean_difference": 0.025, "mean_absolute_difference_as_percent_of_the_mean_size": 0.1, "mean_absolute_difference_in_changes_between_members_as_percent_of_their_mean_size": 10.3}}}, {"quantity": "shift of the named atom's line from the free molecule's, in eV", "methods_and_checks": ["Plane-wave PAW DFT in VASP 6.6.1, as the difference of total energies with and without a core hole, corrected on a surface for the hole's periodic images. Each functional takes the same structure, which r²SCAN+rVV10 in our DFT code relaxed, mostly from a learned potential's proposal. Each element's binding energies are tied to one measured line, so the functionals' agreement on their size shows little, and it's their changes between members that test them. The runs have a frozen core, and on our test molecules r²SCAN's 2p shifts of Al, Si, P and S were on average 6 to 7% larger than all-electron PySCF's, by up to 0.6 eV, and some metals' were off by as large a share or more. A small shift whose initial- and final-state parts nearly cancel can be off by a larger one. A member with unlike atoms of an element gives the sort that its note names. Unless the quantity names an element, that atom can be of another element from one member to the next, as the one that binds comes first. Outside metals each face has its own zero, its vacuum level, so a change of binding energy between faces includes that of their potentials, and spectra wouldn't show it as it stands. Members can differ in their site and coverage, and their own records have the known errors."], "members": [{"member": "SiH4", "note": "2p3/2 of Si in SiH3, bonded to 3 H, and to 3 W of the surface; counted from free SiH4's Si bonded to 4 H; its sort is unchecked against measurements", "r²SCAN": -2.46, "RPBE": -2.64, "PBEsol": -2.35}, {"member": "SiH(NMe2)3", "note": "2p3/2 of Si in C6H18N3Si, bonded to 3 N and H, and to 2 W of the surface; counted from free SiH(NMe2)3's Si bonded to H and 3 N; its sort is unchecked against measurements", "r²SCAN": -0.05, "RPBE": -0.22, "PBEsol": -0.03}], "agreement": {"margin": 0.1, "all methods": {"on_each_member's_sign": {"agree": 1, "disagree": 0, "too_close_to_tell": 1}, "on_each_pair's_order": {"agree": 1, "disagree": 0}}, "RPBE against r²SCAN": {"on_each_member's_sign": {"agree": 1, "disagree": 0, "too_close_to_tell": 1}, "on_each_pair's_order": {"agree": 1, "disagree": 0}, "mean_difference": -0.175, "mean_absolute_difference_as_percent_of_the_mean_size": 13.9, "mean_absolute_difference_in_changes_between_members_as_percent_of_their_mean_size": 0.4}, "PBEsol against r²SCAN": {"on_each_member's_sign": {"agree": 1, "disagree": 0, "too_close_to_tell": 1}, "on_each_pair's_order": {"agree": 1, "disagree": 0}, "mean_difference": 0.065, "mean_absolute_difference_as_percent_of_the_mean_size": 5.2, "mean_absolute_difference_in_changes_between_members_as_percent_of_their_mean_size": 3.7}}}, {"quantity": "shift from the substrate's own line, of a surface atom that the species has changed, in eV", "methods_and_checks": ["Plane-wave PAW DFT in VASP 6.6.1, as the difference of total energies with and without a core hole, corrected on a surface for the hole's periodic images. Each functional takes the same structure, which r²SCAN+rVV10 in our DFT code relaxed, mostly from a learned potential's proposal. Each element's binding energies are tied to one measured line, so the functionals' agreement on their size shows little, and it's their changes between members that test them. The runs have a frozen core, and on our test molecules r²SCAN's 2p shifts of Al, Si, P and S were on average 6 to 7% larger than all-electron PySCF's, by up to 0.6 eV, and some metals' were off by as large a share or more. A small shift whose initial- and final-state parts nearly cancel can be off by a larger one. A member with unlike atoms of an element gives the sort that its note names. Unless the quantity names an element, that atom can be of another element from one member to the next, as the one that binds comes first. Outside metals each face has its own zero, its vacuum level, so a change of binding energy between faces includes that of their potentials, and spectra wouldn't show it as it stands. Members can differ in their site and coverage, and their own records have the known errors."], "members": [{"member": "SiH4", "note": "4f7/2 of surface W bonded to H and 10 W, and to Si of the species; its sort is unchecked against measurements", "r²SCAN": -0.28, "RPBE": -0.26, "PBEsol": -0.27}, {"member": "SiH(NMe2)3", "note": "4f7/2 of surface W bonded to 10 W, and to N, C and Si of the species; its sort is unchecked against measurements", "r²SCAN": 0.05, "RPBE": 0.04, "PBEsol": 0.03}], "agreement": {"margin": 0.1, "all methods": {"on_each_member's_sign": {"agree": 1, "disagree": 0, "too_close_to_tell": 1}, "on_each_pair's_order": {"agree": 1, "disagree": 0}}, "RPBE against r²SCAN": {"on_each_member's_sign": {"agree": 1, "disagree": 0, "too_close_to_tell": 1}, "on_each_pair's_order": {"agree": 1, "disagree": 0}, "mean_difference": 0.005, "mean_absolute_difference_as_percent_of_the_mean_size": 9.1, "mean_absolute_difference_in_changes_between_members_as_percent_of_their_mean_size": 9.1}, "PBEsol against r²SCAN": {"on_each_member's_sign": {"agree": 1, "disagree": 0, "too_close_to_tell": 1}, "on_each_pair's_order": {"agree": 1, "disagree": 0}, "mean_difference": -0.005, "mean_absolute_difference_as_percent_of_the_mean_size": 9.1, "mean_absolute_difference_in_changes_between_members_as_percent_of_their_mean_size": 9.1}}}]}